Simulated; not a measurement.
{"formula": "Ag5Al", "space_group": "Pmmn", "property": "electric field gradients and quadrupole couplings", "method": {"name": "r²SCAN", "program": "dft", "known_error": "In our tests on 74 crystals, 83 quadrupole couplings of various elements lay typically 10% from the measured ones, and within 25% four times in five, though small ones can be far off."}, "caution": "Some of these results are doubtful; see the notes after them.", "values": {"sites": null}, "structure": {"origin_choice": 2, "cell": {"a": 4.051, "b": 8.653, "c": 5.775}, "sites": [["Ag", "2a", 0.25, 0.25, 0.1268], ["Ag", "4e", 0.25, 0.5836, 0.6217], ["Ag", "4e", 0.25, 0.5872, 0.1284], ["Al", "2a", 0.25, 0.25, 0.6225]], "relaxed_in": "r²SCAN", "starting_structure": "a calculated one from the Alexandria database"}, "ground_state": {"method": "r²SCAN", "program": "dft", "energy_above_hull_meV_per_atom": 30, "magnetic_order": "none"}, "notes_on_the_results": {"notes": ["The gradients are for atoms at rest. Vzz is the tensor's principal value of largest size, in 10²¹ V/m², and η its asymmetry. C_Q is the size of eQVzz/h, for ²⁷Al, which has spin 5/2 and Q = +146.6 mb (Stone, IAEA, INDC(NDS)-0833, 2021). A site's number counts its element's sites in the structure's order. None is given as a value, since a gradient at Al didn't settle.", "The gradient at Al didn't settle, since its Vzz of about +0.28 changes by 0.11 on a coarser mesh of k-points.", "Vzz at other sites: Ag1 −1.69, Ag2 −1.34, Ag3 −1.67.", "At another element's site that isn't called unsure, a coarser mesh of k-points may change the gradient by up to a quarter, or by 0.04 × 10²¹ V/m² where it is small."]}, "run_times": {"this_property": ["r²SCAN single point with electric field gradients (12 atoms, 880 k-points): 84 s on 16 vCPUs (Intel Xeon).", "r²SCAN single point with electric field gradients (12 atoms, 420 k-points): 33 s on 4 vCPUs (Intel Xeon).", "Together these used 25 vCPU-minutes."]}}